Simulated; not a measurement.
{"formula": "Sr2InAlTe5", "space_group": "Cmc2_1", "property": "electric field gradients and quadrupole couplings", "method": {"name": "r²SCAN+rVV10", "program": "dft", "known_error": "In our tests on 74 crystals, 83 quadrupole couplings of various elements lay typically 10% from the measured ones, and within 25% four times in five, though small ones can be far off."}, "notes": ["The gradients are for atoms at rest. Vzz is the tensor's principal value of largest size. A coupling is the size of eQVzz/h, for the isotope's tabulated quadrupole moment Q (Stone, IAEA, INDC(NDS)-0833, 2021). A site's number counts its element's sites in the structure's order.", "Spin–orbit coupling is left out, which can move the gradients at and beside In and Te. In our tests it moved some heavy elements' by next to nothing, and Bi's in Bi₂Se₃ by over half.", "The remaining notes are on the crystal's structure and ground state.", "Without spin–orbit coupling, a narrow gap in r²SCAN+rVV10 of a compound of Sb, Te, Hg or Tl can be too wide as well as too narrow.", "With spin–orbit coupling a gap in r²SCAN+rVV10 is usually too narrow, so it needn't be nearer the real one than the gap without."], "caution": "Some of these results are doubtful; see the notes after them.", "structure": {"cell": {"a": 4.3, "b": 20.609, "c": 13.324}, "sites": [["Sr", "4a", 0, 0.1119, 0], ["Sr", "4a", 0, 0.1174, 0.3791], ["In", "4a", 0, 0.2274, 0.6523], ["Al", "4a", 0, 0.4336, 0.23], ["Te", "4a", 0, 0.044, 0.6198], ["Te", "4a", 0, 0.28, 1.0017], ["Te", "4a", 0, 0.3132, 0.2994], ["Te", "4a", 0, 0.3616, 0.6863], ["Te", "4a", 0, 0.4946, 0.3986]], "relaxed_in": "r²SCAN+rVV10", "starting_structure": "a calculated one from the Alexandria database"}, "values": {"sites": {"Sr1": {"Vzz_1e21_V_per_m2": 2.77, "asymmetry": 0.99, "isotope": "87Sr", "quadrupole_coupling_size_MHz": 20.4, "highest_NQR_line_MHz": 3.12}, "Sr2": {"Vzz_1e21_V_per_m2": 1.96, "asymmetry": 0.85, "isotope": "87Sr", "quadrupole_coupling_size_MHz": 14.4, "highest_NQR_line_MHz": 2.26}, "In": {"Vzz_1e21_V_per_m2": 2.82, "asymmetry": 0.33, "isotope": "115In", "quadrupole_coupling_size_MHz": 52.7, "highest_NQR_line_MHz": 8.7}, "Al": {"Vzz_1e21_V_per_m2": -0.69, "asymmetry": 0.88, "Vzz_axis": "towards a neighbouring Te", "isotope": "27Al", "quadrupole_coupling_size_MHz": 2.46, "highest_NQR_line_MHz": 0.664}, "Te1": {"Vzz_1e21_V_per_m2": 25.0, "asymmetry": 0.99}, "Te2": {"Vzz_1e21_V_per_m2": -24.7, "asymmetry": 0.49}, "Te3": {"Vzz_1e21_V_per_m2": 8.49, "asymmetry": 0.9}, "Te4": {"Vzz_1e21_V_per_m2": 32.8, "asymmetry": 0.39}, "Te5": {"Vzz_1e21_V_per_m2": 21.4, "asymmetry": 0.33}}}, "ground_state": {"method": "r²SCAN+rVV10", "program": "dft", "energy_above_hull_meV_per_atom": 42, "magnetic_order": "none"}, "notes_on_the_results": {"notes": ["By Löwdin's projections, Al's p orbital along the axis of Vzz holds 0.62 electrons, and the two across it 0.61 each on average. These counts move charge from anions to cations, so they compare only between sites with like neighbours, and to about 0.03 electron. In our tests an imbalance of under 0.2 electron followed the gradient poorly.", "Where the asymmetry is near 1, Vzz's sign and axis say little."]}, "run_times": {"this_property": ["r²SCAN+rVV10 single point with electric field gradients (18 atoms, 81 k-points): 21 s on 16 vCPUs (AMD EPYC).", "r²SCAN+rVV10 single point (18 atoms, 81 k-points): 36 s on 16 vCPUs (AMD EPYC).", "Together these used 15 vCPU-minutes."]}}